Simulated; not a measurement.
{"material": "amorphous Si₇₆H₂₄ at 2.129 g/cm³", "family": "covalent amorphous films", "design": {"base": "Si", "second": "H", "second_percent": 24, "third": null, "third_percent": 0, "fourth": null, "fourth_percent": 0, "packing": 96}, "nominal_atomic_percent": {"H": 24.0, "Si": 76.0}, "method": "One cell of this glass, which learned potentials quenched from the melt and DFT then relaxed. One cell's values scatter about the glass's. Springs hindered gas molecules from forming while it was hot, and where there is Si they also hinder any O from bonding to C or H. The density is an input. So fast a quench leaves far more dangling bonds than a real film has, and the composition may really crystallise or unmix. VASP then calculated the cells in r²SCAN+rVV10 at one k-point, without spin. A cell counts as relaxed if no force is over 0.15 eV/Å. A learned potential proposes how the ions follow a strain or a field, and directions in which it slides are pinned. That can leave one cell's modulus a fifth too high. The moduli are Voigt's averages, an upper bound. Neighbours are counted within 0.4 Å of the sum of their covalent radii but not across four-membered rings, and their means are over the atoms other than hydrogen. The mean bond length averages each kind of bond's median, and leaves out bonds to hydrogen. The formation energy is from the elements' crystals and molecules, whose runs had their own cutoff and k-meshes, with no correction. The electrons' responses are plain r²SCAN's. The spectrum is of independent electrons on a finer mesh, with the empty bands raised by HSE06's shift. The index is at 633 nm, from ε∞ in a finite field, with that spectrum's dispersion. A defect's absorption can pull a cell's index below √ε∞.", "check_against_measurements": {"summary": "Against measurements on deposited films, at their measured densities, this method's mean error, and its root-mean-square error in a change, were: Young's modulus 15% high and 31% (9 cases, and 4 with no value); index 31% high and 76% (10 cases, and 7 with no value); dielectric constant κ 4% low and 23% (13 cases, and 1 with no value). Over amorphous materials of all sorts, they were 1% high and 2% for 50 bond lengths, and 1% high and 13% for 53 coordination numbers. The index did no better than predicting no change. No formation energy or thermal conductivity was compared.", "properties": {"Young's modulus": {"bar": "missed, with an error in a change of 31%, against a bar of 22% and 143% for predicting no change", "least_change_taken_as_resolved": "37%"}, "dielectric constant κ": {"bar": "missed, with an error in a change of 23%, against a bar of 15% and 40% for predicting no change", "least_change_taken_as_resolved": "27%"}, "mean bond length": {"bar": "missed, with an error in a change of 2.7% among films, against a bar of 2% and 22% for predicting no change", "least_change_taken_as_resolved": "4%"}, "mean coordination number": {"bar": "missed, with an error in a change of 13% (15% among films), against a bar of 10% and 69% for predicting no change", "least_change_taken_as_resolved": "17%"}}, "failed": {"refractive index": "an error in a change of 76%, against a bar of 3.5% and 18% for predicting no change"}}, "atoms_in_the_cell": {"H": 28, "Si": 89}, "density_g_per_cm3": 2.129, "youngs_modulus_gpa": 91.006, "mean_coordination": 4.0, "mean_bond_length_angstrom": 2.342, "formation_energy_ev_per_atom": 0.206, "pressure_gpa": 1.553, "static_dielectric_constant": 12.382, "refractive_index": 3.75, "bulk_modulus_gpa": 62.076, "shear_modulus_gpa": 36.238, "electronic_dielectric_constant": 11.364, "hse06_gap_between_levels_at_gamma_ev": 0.689, "failures": [], "structure_from_the_learned_potential": {"cubic_cell_side_angstrom": 12.539, "positions_angstrom": {"H": [[2.11, 6.439, 11.526], [7.468, 11.484, 2.017], [3.306, 9.964, 0.709], [1.621, 11.898, 0.831], [11.341, 8.731, 4.166], [1.051, 4.465, 10.487], [6.778, 7.352, 0.946], [1.027, 2.223, 10.274], [7.03, 7.245, 9.631], [11.975, 11.758, 10.832], [0.624, 0.934, 3.056], [9.916, 5.694, 9.097], [10.143, 1.6, 1.907], [9.301, 0.354, 0.541], [4.341, 9.003, 2.644], [5.28, 6.632, 2.123], [9.704, 10.135, 2.992], [3.046, 6.261, 1.157], [4.824, 7.389, 4.957], [9.317, 3.975, 10.014], [9.704, 4.481, 0.163], [11.322, 10.972, 1.489], [5.71, 10.154, 1.341], [11.009, 5.772, 11.178], [3.992, 7.675, 0.139], [6.684, 9.019, 3.103], [10.921, 2.711, 0.02], [11.669, 0.497, 0.571]], "Si": [[4.828, 3.515, 11.523], [1.218, 10.933, 8.312], [0.453, 2.521, 2.557], [7.525, 10.622, 9.214], [1.006, 3.2, 6.004], [7.583, 0.147, 2.896], [3.309, 5.083, 3.645], [11.976, 3.623, 4.358], [3.022, 4.81, 8.102], [12.504, 8.653, 11.145], [10.645, 12.403, 10.141], [6.857, 7.082, 12.014], [1.402, 1.909, 11.675], [7.078, 4.075, 1.843], [9.129, 4.578, 2.952], [8.943, 12.485, 11.704], [6.795, 4.723, 12.052], [9.835, 7.039, 8.464], [2.075, 5.625, 0.229], [10.035, 7.707, 1.026], [11.198, 6.791, 6.586], [12.084, 3.62, 7.889], [7.536, 7.371, 8.227], [12.518, 5.846, 3.622], [6.463, 3.872, 8.271], [9.824, 0.698, 3.047], [0.633, 7.945, 7.217], [1.604, 0.989, 5.943], [10.082, 0.611, 6.762], [8.749, 3.82, 5.149], [5.704, 1.461, 12.194], [0.053, 5.805, 1.282], [10.633, 5.637, 0.078], [4.081, 6.788, 7.82], [4.395, 12.133, 11.752], [7.011, 11.889, 5.03], [6.718, 0.18, 8.845], [2.682, 3.183, 2.377], [10.227, 10.768, 6.669], [7.876, 3.66, 10.209], [3.335, 1.309, 8.665], [6.934, 2.847, 6.254], [4.384, 3.328, 9.225], [6.152, 5.93, 7.17], [1.102, 0.653, 8.144], [4.54, 12.092, 9.454], [8.767, 8.464, 11.796], [7.696, 10.491, 11.537], [7.478, 1.408, 10.678], [12.378, 8.125, 0.947], [9.835, 10.575, 8.934], [2.077, 12.214, 11.979], [12.079, 1.916, 0.493], [3.292, 9.947, 2.189], [0.935, 5.109, 9.152], [4.705, 11.509, 5.312], [0.75, 10.778, 10.602], [4.391, 9.588, 6.556], [7.687, 0.744, 6.792], [3.858, 0.816, 6.455], [10.665, 4.558, 6.306], [2.825, 3.49, 0.081], [8.175, 9.955, 5.646], [11.451, 1.402, 8.545], [3.444, 10.243, 8.55], [4.79, 2.546, 5.302], [2.016, 6.993, 4.004], [6.127, 6.638, 4.915], [10.231, 2.014, 4.885], [5.574, 10.278, 12.404], [5.526, 5.453, 3.004], [12.442, 10.045, 6.513], [1.173, 7.479, 9.5], [2.778, 7.81, 6.136], [10.885, 7.321, 4.373], [1.373, 12.36, 4.009], [6.306, 1.843, 1.881], [4.349, 1.716, 3.109], [6.72, 9.356, 7.4], [1.277, 8.896, 2.744], [4.83, 8.204, 11.576], [3.136, 4.15, 5.817], [10.377, 8.615, 10.099], [9.091, 6.934, 3.016], [0.151, 10.424, 4.158], [7.555, 8.297, 4.076], [3.49, 8.155, 9.618], [10.824, 11.113, 2.891], [3.554, 12.001, 3.332]]}}, "structure_relaxed_by_dft": {"cubic_cell_side_angstrom": 12.539, "positions_angstrom": {"H": [[2.122, 6.452, 11.548], [7.442, 11.427, 1.988], [3.307, 10.004, 0.693], [1.572, 11.889, 0.816], [11.365, 8.702, 4.114], [1.016, 4.471, 10.528], [6.748, 7.37, 0.974], [1.113, 2.21, 10.238], [7.034, 7.213, 9.667], [11.937, 11.772, 10.938], [0.583, 0.88, 2.996], [9.944, 5.743, 9.15], [10.168, 1.514, 1.942], [9.289, 0.404, 0.532], [4.387, 9.004, 2.644], [5.317, 6.617, 2.129], [9.702, 10.066, 2.999], [3.083, 6.272, 1.205], [4.844, 7.389, 4.918], [9.322, 3.937, 9.943], [9.732, 4.545, 0.037], [11.33, 10.962, 1.487], [5.72, 10.117, 1.333], [11.108, 5.92, 11.167], [3.986, 7.716, 0.149], [6.687, 8.991, 3.137], [10.929, 2.741, 0.081], [11.712, 0.508, 0.591]], "Si": [[4.849, 3.521, 11.514], [1.177, 10.95, 8.297], [0.462, 2.535, 2.625], [7.509, 10.652, 9.213], [0.992, 3.19, 5.968], [7.572, 0.089, 2.874], [3.341, 5.082, 3.657], [11.88, 3.645, 4.419], [3.004, 4.804, 8.124], [12.489, 8.677, 11.176], [10.657, 12.427, 10.14], [6.855, 7.083, 12.039], [1.408, 1.951, 11.671], [7.122, 4.055, 1.84], [9.171, 4.536, 2.939], [8.944, 12.493, 11.703], [6.822, 4.723, 12.045], [9.835, 7.084, 8.502], [2.112, 5.646, 0.261], [10.045, 7.725, 1.061], [11.152, 6.833, 6.609], [12.05, 3.66, 7.844], [7.527, 7.362, 8.256], [0.032, 5.792, 3.618], [6.44, 3.867, 8.248], [9.808, 0.63, 3.085], [0.625, 7.936, 7.228], [1.625, 0.995, 5.874], [10.038, 0.583, 6.775], [8.744, 3.792, 5.139], [5.708, 1.456, 12.191], [0.08, 5.857, 1.28], [10.674, 5.694, 0.046], [4.073, 6.775, 7.814], [4.379, 12.133, 11.76], [7.001, 11.865, 5.022], [6.657, 0.194, 8.828], [2.703, 3.175, 2.386], [10.202, 10.753, 6.68], [7.874, 3.67, 10.172], [3.293, 1.307, 8.625], [6.923, 2.849, 6.23], [4.368, 3.302, 9.218], [6.147, 5.922, 7.164], [1.066, 0.661, 8.059], [4.485, 12.094, 9.458], [8.755, 8.484, 11.843], [7.684, 10.507, 11.536], [7.469, 1.407, 10.648], [12.385, 8.171, 0.971], [9.834, 10.593, 8.951], [2.056, 12.246, 11.978], [12.103, 1.941, 0.516], [3.325, 9.937, 2.176], [0.909, 5.104, 9.18], [4.695, 11.497, 5.305], [0.71, 10.806, 10.585], [4.368, 9.582, 6.561], [7.649, 0.742, 6.779], [3.863, 0.81, 6.433], [10.603, 4.616, 6.292], [2.862, 3.509, 0.091], [8.163, 9.936, 5.665], [11.44, 1.426, 8.518], [3.4, 10.241, 8.562], [4.78, 2.563, 5.316], [2.044, 6.982, 3.991], [6.142, 6.614, 4.911], [10.235, 1.959, 4.904], [5.569, 10.283, 12.402], [5.561, 5.42, 2.996], [12.415, 10.027, 6.501], [1.167, 7.485, 9.523], [2.765, 7.805, 6.129], [10.942, 7.289, 4.363], [1.371, 12.358, 3.952], [6.335, 1.827, 1.875], [4.375, 1.712, 3.11], [6.702, 9.35, 7.428], [1.316, 8.901, 2.743], [4.84, 8.202, 11.571], [3.115, 4.146, 5.826], [10.362, 8.649, 10.147], [9.119, 6.894, 3.04], [0.165, 10.402, 4.149], [7.586, 8.27, 4.1], [3.492, 8.144, 9.613], [10.816, 11.063, 2.895], [3.572, 12.002, 3.292]]}}, "run_times": ["melt and quenches on learned NEPs in LAMMPS, and an anneal on PET-MAD-S 1.6, 6 runs (117 to 123 atoms): 2,777 to 6,977 s each on 4 vCPUs (AMD EPYC, Intel Xeon).", "r²SCAN+rVV10 relaxation in VASP, 6 runs (117 to 123 atoms): 360 to 848 s each on 16 vCPUs (AMD EPYC, Intel Xeon).", "r²SCAN response to a field in VASP, 3 runs (117 atoms): 758 to 1,471 s each on 16 vCPUs (AMD EPYC).", "r²SCAN+rVV10 force constants in VASP, 3 runs (117 atoms): 397 to 498 s each on 16 vCPUs (AMD EPYC).", "r²SCAN+rVV10 elastic constants in VASP, 6 runs (117 to 123 atoms): 629 to 1,508 s each on 16 vCPUs (AMD EPYC, Intel Xeon).", "HSE06 levels in VASP, 4 runs (117 atoms): 71 to 104 s each on 16 vCPUs (AMD EPYC).", "r²SCAN optical spectrum in VASP, 4 runs (117 atoms): 164 to 362 s each on 16 vCPUs (AMD EPYC, Intel Xeon).", "r²SCAN response to a field in VASP, with no result: 73 s on 16 vCPUs (AMD EPYC)."]}